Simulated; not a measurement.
{"formula": "Y2Pt4Ga3Si", "space_group": "P-4m2", "property": "electric field gradients and quadrupole couplings", "method": {"name": "r²SCAN", "program": "our DFT code", "known_error": "In our tests on 74 crystals, 83 quadrupole couplings of various elements lay typically 10% from the measured ones, and within 25% four times in five, though small ones can be far off."}, "notes": ["The gradients are for atoms at rest. Vzz is the tensor's principal value of largest size. A coupling is the size of eQVzz/h, for the isotope's tabulated quadrupole moment Q (Stone, IAEA, INDC(NDS)-0833, 2021). A site's number counts its element's sites in the structure's order. The gradients are calculated with harder PAW data than usual, which can change the gradients at elements other than Pt by about a tenth.", "Spin–orbit coupling is left out, which can move the gradients at and beside Pt. In our tests it moved some heavy elements' by next to nothing, and Bi's in Bi₂Se₃ by over half."], "caution": "Some of these results are doubtful; see the notes after them.", "structure": {"cell": {"a": 4.144, "c": 10.465}, "sites": [["Y", "2g", 0, 0.5, 0.2584], ["Pt", "1a", 0, 0, 0], ["Pt", "1b", 0.5, 0.5, 0], ["Pt", "2g", 0, 0.5, 0.6286], ["Ga", "1c", 0.5, 0.5, 0.5], ["Ga", "2g", 0, 0.5, 0.8625], ["Si", "1d", 0, 0, 0.5]], "relaxed_in": "r²SCAN", "starting_structure": "a calculated one from the Alexandria database"}, "values": {"sites": {"Y": {"Vzz_1e21_V_per_m2": 4.23, "asymmetry": 0.2}, "Ga1": {"Vzz_1e21_V_per_m2": -4.48, "asymmetry": 0.0, "isotope": "69Ga", "quadrupole_coupling_size_MHz": 18.5, "highest_NQR_line_MHz": 9.26}, "Ga2": {"Vzz_1e21_V_per_m2": -4.78, "asymmetry": 0.12, "isotope": "69Ga", "quadrupole_coupling_size_MHz": 19.8, "highest_NQR_line_MHz": 9.9}, "Si": {"Vzz_1e21_V_per_m2": -0.99, "asymmetry": 0.0}}}, "ground_state": {"method": "r²SCAN", "program": "our DFT code", "energy_above_hull_meV_per_atom": 33, "magnetic_order": "none"}, "notes_on_the_results": {"notes": ["At Pt1, a coarser mesh of k-points changes the gradient by 9%.", "At Pt2, a coarser mesh of k-points changes the gradient by 5%.", "By Löwdin's projections, Pt1's d orbitals hold 8.97 electrons, and dxy + dx²−y² − (dxz + dyz)/2 − dz² is −0.07, with z along the axis of Vzz; Pt2's d orbitals hold 8.97 electrons, and dxy + dx²−y² − (dxz + dyz)/2 − dz² is −0.06, with z along the axis of Vzz; Pt3's d orbitals hold 8.97 electrons, and dxy + dx²−y² − (dxz + dyz)/2 − dz² is +0.04, with z along the axis of Vzz. These counts move charge from anions to cations, so they compare only between sites with like neighbours, and to about 0.03 electron. A positive imbalance makes Vzz more positive, but uneven p orbitals, which aren't counted, often outweigh it.", "The gradient at Pt1, Pt2 and Pt3 is what is left of large parts that cancel. In our repeats of gradients over 0.3 × 10²¹ V/m² that passed our other checks, our DFT code's and VASP's sizes differed by over a quarter at 3 of 36 sites of Pd and 12 of 55 of Pt.", "At Y, Ga1, Ga2 and Si, a coarser mesh of k-points may change the gradient by up to a quarter, or by 0.04 × 10²¹ V/m² where it is small."]}, "run_times": {"this_property": ["Our DFT code, r²SCAN single point with electric field gradients (10 atoms, 2,250 k-points, 800 eV cutoff): 70 s on 16 vCPUs (AMD EPYC).", "Our DFT code, r²SCAN single point with electric field gradients (10 atoms, 1,014 k-points, 800 eV cutoff): 1.9 min on 4 vCPUs (AMD EPYC).", "Our DFT code, r²SCAN single point (10 atoms, 486 k-points): 37 s on 4 vCPUs (AMD EPYC).", "Together these used 29 vCPU-minutes."]}}